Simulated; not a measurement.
{"material": "Cu(111) on SrVO₃(110) (cubic perovskite structure)", "family": "metal films on metallic oxides", "design": {"metal": "Cu(111)", "substrate": "SrVO3(110)"}, "interface": "Cu(111) on SrVO₃(110) (cubic perovskite structure)", "metal_structure": "fcc", "model": "A clean film on a clean face, at 0 K. It is strained to a common cell with at least six of its atoms to a layer, and never to a smaller one or a multiple of that, even where the two lattices match, so it usually meets the face at many different sites. The work of adhesion is the work to part them, or twice the metal's surface energy if that is less. The contact angle follows from it by the Young–Dupré equation.", "method": "r²SCAN+rVV10 with PAW at 450 eV, in the DFT code. The learned potential PET-MAD searched for the face's reconstruction and the film's placing, and DFT relaxed the lowest that it found, with the ceramic's lower half held and the film's outer layers rigid. There is no dipole correction. Each material's crystal and surface energy, and an insulator's band edges, were calculated once beforehand, and aren't among this design's timed runs.", "check_against_measurements": {"summary": "No measurement of wetting was found for these crystals, so the values are unchecked. On insulating oxides and halides, the same method's changes were 0.73 J/m² off, against 0.84 for predicting none.", "properties": {}}, "warnings": ["This face is polar, so half of its outermost plane was moved to the slab's other side. A real one may be compensated otherwise."], "caution": "Some of these results are doubtful; see the notes after them.", "work_of_adhesion_J_per_m2": 1.04, "work_to_part_J_per_m2": 1.04, "work_to_part_before_sides_relax_J_per_m2": 1.36, "work_to_part_by_PET_MAD_J_per_m2": 0.71, "given_back_as_sides_relax_J_per_m2": {"film": 0.03, "ceramic": 0.29}, "contact_angle_degrees": 116, "metal_surface_energy_J_per_m2": 1.85, "ceramic_surface_energy_mean_of_both_faces_J_per_m2": 1.66, "first_layer_above_highest_ceramic_atom_angstrom": 1.55, "first_layer_to_nearest_ceramic_atom": {"Cu–O": {"least_angstrom": 1.99, "mean_angstrom": 2.44, "film_atoms": 15, "film_atoms_near_the_least": 9, "near_means_within_angstrom": 0.35}, "Cu–V": {"least_angstrom": 2.87, "mean_angstrom": 3.49, "film_atoms": 15, "film_atoms_near_the_least": 5, "near_means_within_angstrom": 0.35}, "Cu–Sr": {"least_angstrom": 3.14, "mean_angstrom": 3.48, "film_atoms": 15, "film_atoms_near_the_least": 10, "near_means_within_angstrom": 0.35}}, "in_the_top_angstrom_of_a_cell_of_the_bare_face": "1 O", "area_angstrom2": 82.5, "film_principal_strains": [0.0108, -0.0096], "angle_as_laid_between_film_shortest_in_plane_bond_and_face_shortest_repeat_degrees": 25.2, "k_mesh": [4, 2, 1], "crystals": ["SrVO₃ is indexed in Pm-3m, with a = 3.818 Å, as DFT relaxed it. It started from the Crystallography Open Database's entry 1512117, which PET-MAD relaxed first."], "structure_relaxed_by_PET_MAD": {"cell_angstrom": [[-5.399, 3.818, 0.0], [-5.399, -11.453, 0.0], [0.0, 0.0, 29.317]], "elements": ["O", "O", "O", "O", "V", "V", "V", "V", "O", "O", "O", "O", "Sr", "Sr", "Sr", "Sr", "O", "O", "O", "O", "O", "O", "O", "O", "V", "V", "V", "V", "O", "O", "O", "O", "Sr", "Sr", "Sr", "Sr", "O", "O", "O", "O", "O", "O", "O", "O", "V", "V", "V", "V", "O", "O", "O", "O", "Sr", "Sr", "Sr", "Sr", "O", "O", "O", "O", "O", "O", "O", "O", "V", "V", "V", "V", "O", "O", "O", "O", "Sr", "Sr", "Sr", "Sr", "O", "O", "O", "O", "Cu", "Cu", "Cu", "Cu", "Cu", "Cu", "Cu", "Cu", "Cu", "Cu", "Cu", "Cu", "Cu", "Cu", "Cu", "Cu", "Cu", "Cu", "Cu", "Cu", "Cu", "Cu", "Cu", "Cu", "Cu", "Cu", "Cu", "Cu", "Cu", "Cu", "Cu", "Cu", "Cu", "Cu", "Cu", "Cu", "Cu", "Cu", "Cu", "Cu", "Cu", "Cu", "Cu", "Cu", "Cu", "Cu", "Cu", "Cu", "Cu", "Cu", "Cu", "Cu", "Cu", "Cu", "Cu", "Cu", "Cu", "Cu", "Cu", "Cu"], "positions_angstrom": [[-6.688, -5.726, 5.5], [-6.688, -1.908, 5.5], [-6.688, -9.543, 5.5], [-1.288, -1.908, 5.5], [-7.924, -5.718, 6.653], [-7.924, -1.9, 6.653], [-7.924, -9.536, 6.653], [-2.525, -1.9, 6.653], [-8.222, -7.637, 6.605], [-8.222, -3.819, 6.605], [-2.823, -0.001, 6.605], [-2.823, -3.819, 6.605], [-5.414, -7.632, 6.672], [-5.414, -3.814, 6.672], [-0.014, 0.004, 6.672], [-5.414, 0.004, 6.672], [-6.87, -5.727, 8.088], [-6.87, -1.909, 8.088], [-6.87, -9.545, 8.088], [-1.47, -1.909, 8.088], [-9.58, -5.727, 7.831], [-4.181, -5.727, 7.831], [-4.181, 1.909, 7.831], [-4.181, -1.909, 7.831], [-5.418, -5.728, 9.356], [-5.418, -1.91, 9.356], [-5.418, -9.545, 9.356], [-5.418, 1.908, 9.356], [-5.41, -7.635, 9.327], [-5.41, -3.817, 9.327], [-0.011, 0.0, 9.327], [-5.41, 0.0, 9.327], [-8.165, -7.636, 9.336], [-8.165, -3.818, 9.336], [-2.765, 0.0, 9.336], [-2.765, -3.818, 9.336], [-9.449, -5.727, 10.686], [-4.049, -5.727, 10.686], [-4.049, 1.909, 10.686], [-4.049, -1.909, 10.686], [-6.749, -5.727, 10.686], [-6.749, -1.909, 10.686], [-6.749, -9.545, 10.686], [-1.35, -1.909, 10.686], [-8.115, -5.724, 12.034], [-2.713, -5.727, 12.034], [-2.723, 1.91, 12.03], [-2.717, -1.91, 12.032], [-8.104, -7.634, 12.056], [-8.105, -3.818, 12.054], [-2.698, 0.001, 12.055], [-2.702, -3.819, 12.049], [-5.443, -7.632, 12.026], [-5.444, -3.815, 12.034], [-0.046, -0.005, 12.023], [-5.445, -0.007, 12.032], [-6.826, -5.72, 13.538], [-6.818, -1.915, 13.522], [-6.829, -9.53, 13.53], [-1.422, -1.922, 13.514], [-9.503, -5.727, 13.363], [-4.114, -5.717, 13.347], [-4.113, 1.901, 13.349], [-4.112, -1.907, 13.346], [-5.303, -5.731, 14.715], [-5.293, -1.914, 14.725], [-5.329, -9.55, 14.694], [-5.322, 1.909, 14.705], [-5.435, -7.626, 14.746], [-5.448, -3.809, 14.765], [-0.075, -0.005, 14.729], [-5.46, -0.012, 14.772], [-8.136, -7.628, 14.716], [-8.127, -3.811, 14.719], [-2.728, 0.001, 14.709], [-2.714, -3.826, 14.701], [-9.52, -5.763, 16.073], [-3.983, -5.69, 16.003], [-4.021, 1.922, 16.0], [-3.916, -1.893, 15.98], [-12.09, -7.52, 17.705], [-14.615, -7.775, 17.756], [-11.046, -5.216, 17.608], [-13.495, -5.48, 17.566], [-10.669, -9.548, 17.605], [-9.942, -2.911, 17.649], [-12.414, -3.183, 17.712], [-9.567, -7.221, 17.698], [-8.864, -0.669, 17.694], [-11.435, -0.888, 17.656], [-8.471, -4.966, 17.666], [-7.741, 1.666, 17.529], [-10.316, 1.4, 17.627], [-7.354, -2.661, 17.68], [-6.37, -0.38, 17.674], [-10.734, -8.089, 19.709], [-13.268, -8.353, 19.724], [-9.675, -5.794, 19.732], [-12.193, -6.036, 19.684], [-14.708, -6.302, 19.71], [-8.592, -3.508, 19.692], [-11.079, -3.763, 19.7], [-13.634, -4.026, 19.698], [-7.516, -1.209, 19.728], [-10.041, -1.469, 19.728], [-12.554, -1.72, 19.726], [-6.428, 1.099, 19.661], [-8.944, 0.818, 19.672], [-11.443, 0.576, 19.7], [-10.399, 2.854, 19.73], [-9.41, -8.667, 21.761], [-11.929, -8.921, 21.761], [-8.33, -6.376, 21.761], [-10.849, -6.63, 21.761], [-13.369, -6.885, 21.761], [-7.25, -4.085, 21.761], [-9.77, -4.34, 21.761], [-12.289, -4.594, 21.761], [-6.17, -1.795, 21.761], [-8.69, -2.049, 21.761], [-11.209, -2.304, 21.761], [-5.09, 0.496, 21.761], [-7.61, 0.242, 21.761], [-10.13, -0.013, 21.761], [-9.05, 2.278, 21.761], [-12.049, -7.479, 23.817], [-14.569, -7.733, 23.817], [-10.969, -5.188, 23.817], [-13.489, -5.443, 23.817], [-10.609, -9.515, 23.817], [-9.89, -2.898, 23.817], [-12.409, -3.152, 23.817], [-9.53, -7.224, 23.817], [-8.81, -0.607, 23.817], [-11.329, -0.861, 23.817], [-8.45, -4.934, 23.817], [-7.73, 1.684, 23.817], [-10.249, 1.429, 23.817], [-7.37, -2.643, 23.817], [-6.29, -0.352, 23.817]]}, "structure_relaxed_by_DFT": {"cell_angstrom": [[-5.399, 3.818, 0.0], [-5.399, -11.453, 0.0], [0.0, 0.0, 29.317]], "elements": ["O", "O", "O", "O", "V", "V", "V", "V", "O", "O", "O", "O", "Sr", "Sr", "Sr", "Sr", "O", "O", "O", "O", "O", "O", "O", "O", "V", "V", "V", "V", "O", "O", "O", "O", "Sr", "Sr", "Sr", "Sr", "O", "O", "O", "O", "O", "O", "O", "O", "V", "V", "V", "V", "O", "O", "O", "O", "Sr", "Sr", "Sr", "Sr", "O", "O", "O", "O", "O", "O", "O", "O", "V", "V", "V", "V", "O", "O", "O", "O", "Sr", "Sr", "Sr", "Sr", "O", "O", "O", "O", "Cu", "Cu", "Cu", "Cu", "Cu", "Cu", "Cu", "Cu", "Cu", "Cu", "Cu", "Cu", "Cu", "Cu", "Cu", "Cu", "Cu", "Cu", "Cu", "Cu", "Cu", "Cu", "Cu", "Cu", "Cu", "Cu", "Cu", "Cu", "Cu", "Cu", "Cu", "Cu", "Cu", "Cu", "Cu", "Cu", "Cu", "Cu", "Cu", "Cu", "Cu", "Cu", "Cu", "Cu", "Cu", "Cu", "Cu", "Cu", "Cu", "Cu", "Cu", "Cu", "Cu", "Cu", "Cu", "Cu", "Cu", "Cu", "Cu", "Cu"], "positions_angstrom": [[-6.688, -5.726, 5.5], [-6.688, -1.908, 5.5], [-6.688, -9.543, 5.5], [-1.288, -1.908, 5.5], [-7.924, -5.718, 6.653], [-7.924, -1.9, 6.653], [-7.924, -9.536, 6.653], [-2.525, -1.9, 6.653], [-8.222, -7.637, 6.605], [-8.222, -3.819, 6.605], [-2.823, -0.001, 6.605], [-2.823, -3.819, 6.605], [-5.414, -7.632, 6.672], [-5.414, -3.814, 6.672], [-0.014, 0.004, 6.672], [-5.414, 0.004, 6.672], [-6.87, -5.727, 8.088], [-6.87, -1.909, 8.088], [-6.87, -9.545, 8.088], [-1.47, -1.909, 8.088], [-9.58, -5.727, 7.831], [-4.181, -5.727, 7.831], [-4.181, 1.909, 7.831], [-4.181, -1.909, 7.831], [-5.418, -5.728, 9.356], [-5.418, -1.91, 9.356], [-5.418, -9.545, 9.356], [-5.418, 1.908, 9.356], [-5.41, -7.635, 9.327], [-5.41, -3.817, 9.327], [-0.011, 0.0, 9.327], [-5.41, 0.0, 9.327], [-8.165, -7.636, 9.336], [-8.165, -3.818, 9.336], [-2.765, 0.0, 9.336], [-2.765, -3.818, 9.336], [-9.449, -5.727, 10.686], [-4.049, -5.727, 10.686], [-4.049, 1.909, 10.686], [-4.049, -1.909, 10.686], [-6.749, -5.727, 10.686], [-6.749, -1.909, 10.686], [-6.749, -9.545, 10.686], [-1.35, -1.909, 10.686], [-8.105, -5.725, 12.025], [-2.708, -5.726, 12.024], [-2.717, 1.912, 12.018], [-2.712, -1.908, 12.022], [-8.103, -7.633, 12.042], [-8.103, -3.817, 12.044], [-2.697, 0.0, 12.043], [-2.7, -3.819, 12.038], [-5.432, -7.63, 12.022], [-5.435, -3.815, 12.031], [-0.036, -0.004, 12.017], [-5.437, -0.007, 12.027], [-6.833, -5.725, 13.527], [-6.831, -1.917, 13.522], [-6.841, -9.529, 13.529], [-1.435, -1.92, 13.514], [-9.509, -5.726, 13.354], [-4.125, -5.717, 13.325], [-4.124, 1.903, 13.324], [-4.127, -1.908, 13.32], [-5.306, -5.734, 14.698], [-5.298, -1.919, 14.708], [-5.34, -9.549, 14.674], [-5.32, 1.906, 14.682], [-5.428, -7.628, 14.726], [-5.447, -3.814, 14.742], [-0.07, -0.005, 14.707], [-5.455, -0.006, 14.748], [-8.139, -7.624, 14.715], [-8.123, -3.814, 14.715], [-2.73, -0.001, 14.708], [-2.714, -3.827, 14.694], [-9.562, -5.769, 16.079], [-3.986, -5.698, 15.972], [-4.017, 1.921, 15.968], [-3.932, -1.902, 15.941], [-12.114, -7.519, 17.674], [-14.632, -7.777, 17.739], [-11.063, -5.22, 17.558], [-13.515, -5.48, 17.569], [-10.696, -9.548, 17.556], [-9.966, -2.915, 17.616], [-12.439, -3.176, 17.682], [-9.584, -7.229, 17.676], [-8.872, -0.667, 17.671], [-11.444, -0.891, 17.629], [-8.476, -4.958, 17.648], [-7.764, 1.656, 17.566], [-10.342, 1.397, 17.58], [-7.38, -2.661, 17.669], [-6.378, -0.383, 17.634], [-10.746, -8.084, 19.673], [-13.28, -8.346, 19.696], [-9.687, -5.788, 19.689], [-12.202, -6.034, 19.652], [-14.724, -6.296, 19.672], [-8.611, -3.498, 19.664], [-11.097, -3.76, 19.664], [-13.65, -4.016, 19.67], [-7.526, -1.207, 19.698], [-10.05, -1.465, 19.688], [-12.566, -1.719, 19.696], [-6.436, 1.094, 19.635], [-8.964, 0.825, 19.64], [-11.459, 0.576, 19.67], [-10.411, 2.858, 19.694], [-9.399, -8.67, 21.724], [-11.919, -8.925, 21.724], [-8.319, -6.38, 21.724], [-10.839, -6.634, 21.724], [-13.358, -6.889, 21.724], [-7.239, -4.089, 21.724], [-9.759, -4.343, 21.724], [-12.279, -4.598, 21.724], [-6.159, -1.798, 21.724], [-8.679, -2.053, 21.724], [-11.199, -2.307, 21.724], [-5.08, 0.492, 21.724], [-7.599, 0.238, 21.724], [-10.119, -0.016, 21.724], [-9.039, 2.274, 21.724], [-12.039, -7.482, 23.78], [-14.558, -7.737, 23.78], [-10.959, -5.192, 23.78], [-13.478, -5.446, 23.78], [-10.599, -9.519, 23.78], [-9.879, -2.901, 23.78], [-12.398, -3.156, 23.78], [-9.519, -7.228, 23.78], [-8.799, -0.61, 23.78], [-11.319, -0.865, 23.78], [-8.439, -4.937, 23.78], [-7.719, 1.68, 23.78], [-10.239, 1.426, 23.78], [-7.359, -2.647, 23.78], [-6.279, -0.356, 23.78]]}, "notes_on_the_results": {"known_limit": "There is no Hubbard U, and no spin unless the metal is a magnet, so the oxide's metal ions at the cut face may be poorly described. ", "warnings": ["The ceramic's top, from which the height is taken, is at its highest O, and 0.21 Å above the bare face's. Of the atoms in its outer 1 Å, 2 of 4 O have risen by 0.10 to 0.21 Å. The rest have kept their heights within 0.1 Å."]}, "run_times": ["search of a film's placings with PET-MAD (140 atoms): 109 s on 16 vCPUs (AMD EPYC).", "r²SCAN+rVV10 relaxation of a slab, 5 runs (60 to 140 atoms): 33 to 543 s each on 16 vCPUs (AMD EPYC)."]}